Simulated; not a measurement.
{"formula": "Y3ScS6", "space_group": "R-3", "property": "spin–orbit splittings at the band edges", "method": {"name": "r²SCAN with spin–orbit coupling", "program": "dft", "known_error": "In our tests on 11 semiconductors with no atom heavier than tellurium, r²SCAN's split-off energies were typically 5% under the measured ones (in Carrier and Wei, arXiv:cond-mat/0403409), while its gaps are usually too narrow, and its spin splittings have had only one test against measurement (Sakano et al., arXiv:1205.3005)."}, "notes": ["The bands, and so the gap, were made self-consistent with spin–orbit coupling, with no atom moved.", "The crystal has an inversion, which with time reversal keeps every level twofold, so no band's spins are split.", "Coordinates of k are in the reciprocal axes of the conventional cell.", "The remaining notes are on the crystal's structure and ground state.", "The gap in r²SCAN is typically 20 to 30% too narrow, by our tests."], "caution": "The crystal's structure or ground state is in some doubt; see the notes after the results.", "structure": {"cell": {"a": 11.283, "c": 13.362}, "sites": [["Y", "18f", 0.0504, 0.2712, 0.2008], ["Sc", "3a", 0, 0, 0], ["Sc", "3b", 0, 0, 0.5], ["S", "18f", 0.0208, 0.2049, 0.398], ["S", "18f", 0.0309, 0.1912, 0.882]], "relaxed_in": "r²SCAN", "starting_structure": "a calculated one from the Alexandria database"}, "values": {"r²SCAN_gap_without_the_coupling_eV": 2.84, "r²SCAN_gap_with_the_coupling_eV": 2.81, "valence_top_at": "Γ", "conduction_bottom_at": "near k = (0.54, −0.29, 0.08)", "valence_spin_splitting_meV": 0, "valence_spin_splitting_coefficient_α_eV_Å": 0, "conduction_spin_splitting_meV": 0, "conduction_spin_splitting_coefficient_α_eV_Å": 0}, "ground_state": {"method": "r²SCAN", "program": "dft", "energy_above_hull_meV_per_atom": 19, "magnetic_order": "none"}, "notes_on_the_results": {"notes": ["Without the coupling, neither edge is a threefold level that lies clear of the other bands, so no split-off energy is given.", "The remaining notes are on the crystal's structure and ground state.", "Another structure of this formula, one built by analogy with a form of Er₃ScS₆, in space group P2_1/m, lies 7 meV per atom below the crystal."]}, "run_times": {"this_property": ["r²SCAN+SOC single point with band energies (20 atoms, 3×3×3 k-mesh, with a search for the band edges over many further k-points): 12 s on 16 vCPUs (AMD EPYC)."]}}